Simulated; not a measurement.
{"formula": "Tl2Ru2O7", "space_group": "Fd-3m", "property": "orbital make-up of the electronic states", "method": {"name": "r²SCAN, with Löwdin's projections of the states", "program": "our DFT code", "known_error": "In our tests on 61 crystals, our DFT code and VASP agreed within 0.05 eV on a centre and 1 point on a share nine times in ten, but another choice of orbitals often changes a share by 10 to 60% of itself, and typically moves a centre by 0.1 eV, or by 0.3 for an early metal's d and 0.7 for a metal's p."}, "notes": ["Our DFT code projects the states on free atoms' orbitals, made orthogonal by Löwdin's method, and our own script averages over energy, so counts and shares are approximate.", "A shell's centre is the mean energy of the middle 80% of its filled states, over all its element's atoms, and its marks are the means around their 10% and 90% points. Its count includes its share of the bonds, so a formally empty shell has one too.", "What a shell has below the lowest energy that is counted, as in the 2s bands of N, O and F, is left out, so its count can be short.", "Energies are from the valence-band top, and states are counted down to −12 eV, or −17 for Tl 6s. A shell may have gaps between its marks, so its centre is a mean and needn't be a level. Weight in a distant band can pull a mark far out, and the centre too.", "The shares of the highest filled and the lowest empty state are means over any states that are degenerate with them. Those within 0.3 eV can differ, since a flatter band nearby can outweigh that state.", "The rest of the states lies in shells that aren't named, such as most elements' outer s, or in no orbital, as between the atoms. Most metals' empty p shells aren't projected on, so their neighbours' counts and shares take in part of that weight.", "These states are calculated without spin–orbit coupling, which would split Tl 6p.", "The remaining notes are on the crystal's structure and ground state.", "The magnetic orders were compared without spin–orbit coupling, which is strong on Ru, and can change which is lowest.", "r²SCAN can choose the wrong magnetic order, or give one to a crystal that really has none."], "caution": "The crystal's structure or ground state is in some doubt; see the notes after the results.", "structure": {"origin_choice": 2, "cell": {"a": 10.217}, "sites": [["Tl", "16c", 0, 0, 0], ["Ru", "16d", 0.5, 0.5, 0.5], ["O", "8a", 0.125, 0.125, 0.125], ["O", "48f", 0.4244, 0.125, 0.125]], "relaxed_in": "r²SCAN", "starting_structure": "a calculated one from the Materials Project"}, "values": {"filled_shells": {"Tl 6s": {"electrons_per_atom": 1.0, "centre_eV": -5.89, "lower_mark_eV": -7.7, "upper_mark_eV": -1.1}, "Tl 6p": {"electrons_per_atom": 0.7, "centre_eV": -4.68, "lower_mark_eV": -7.4, "upper_mark_eV": -1.4}, "Ru 4d": {"electrons_per_atom": 5.8, "centre_eV": -3.88, "lower_mark_eV": -7.3, "upper_mark_eV": -0.6}, "O 2p": {"electrons_per_atom": 4.8, "centre_eV": -4.3, "lower_mark_eV": -7.2, "upper_mark_eV": -1.9}}, "shares_within_0.3_eV_of_the_valence_band_top_percent": {"Ru 4d": 63, "O 2p": 27, "Tl 6s": 5, "Tl 6p": 2, "the rest": 3}, "shares_within_0.3_eV_of_the_conduction_band_bottom_percent": {"Ru 4d": 58, "O 2p": 25, "Tl 6s": 11, "Tl 6p": 3, "the rest": 3}, "shares_of_the_highest_filled_state_percent": {"Ru 4d": 66, "O 2p": 28, "Tl 6p": 2, "Tl 6s": 1, "the rest": 2}, "shares_of_the_lowest_empty_state_percent": {"Ru 4d": 50, "O 2p": 23, "Tl 6s": 18, "Tl 6p": 4, "the rest": 4}}, "ground_state": {"method": "r²SCAN", "program": "our DFT code", "energy_above_hull_meV_per_atom": 0, "magnetic_order": "antiferromagnetic", "kind_of_order_is_decided_in_this_method": false}, "notes_on_the_results": {"notes": ["The remaining notes are on the crystal's structure and ground state.", "The magnetic order is undecided, since the states that were compared may fill their orbitals differently.", "In its magnetic order, a distortion shifts atoms by up to 0.03 Å, which is averaged out in the structure that is given.", "Without a U, the gap in r²SCAN of a compound with moments on an open d shell can be several times too narrow."]}, "run_times": {"this_property": ["Our DFT code, r²SCAN single point with density of states (22 atoms, 6×6×6 k-mesh, 11×11×11 k-mesh for the density of states, spin-polarised): 2.0 min on 16 vCPUs (AMD EPYC)."]}}